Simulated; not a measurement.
{"formula": "Ba2TiSnO6", "space_group": "Fm-3m", "property": "Seebeck coefficient against doping and temperature", "of": {"carriers": "electrons"}, "method": {"name": "Boltzmann equation at a constant relaxation time, on r²SCAN's bands with spin–orbit coupling", "program": "The DFT code and BoltzTraP2 26.3.1", "known_error": "In our only tests with gaps over 1 eV in r²SCAN, on three oxides and TiCoSb, whose gaps reach 2.2 eV, it fell short of all 14 measured coefficients, typically by a third."}, "notes": ["BoltzTraP2 interpolated the bands from 74 k-points that symmetry leaves distinct, and misses further points near the edges by about 2 meV.", "Each mass is that of one parabolic band with as many electrons and the same conductivity or Seebeck coefficient.", "While one sign of carrier conducts, the coefficient depends on how the relaxation time changes with energy, and not on its length. The second set of values has scattering in proportion to the density of states, which in doped crystals missed measurements by more, nearly always falling short, and sometimes had the wrong sign.", "Doping only moves the Fermi level in the static crystal's bands, which is crude at 10²¹ per cm³. Phonon drag and polarons are left out, and whether the crystal can be so doped or so heated isn't calculated.", "The remaining notes are on the crystal's structure and ground state.", "In a wide-gap oxide of Ti, V, Nb, Ta, Mo or W, the gap in r²SCAN is typically 0 to 15% below the measured edge of absorption, by our tests."], "caution": "Some of these results are doubtful; see the notes after them.", "values": {"net_doping_per_cm3": [1e+18, 1e+19, 1e+20, 1e+21], "seebeck_coefficient_microvolt_per_K": {"300 K": [-788, -589, -392, -201], "600 K": [-860, -662, -464, -267], "900 K": [-899, -701, -503, -305]}, "seebeck_coefficient_with_scattering_by_density_of_states_microvolt_per_K": {"300 K": [-727, -529, -333, -150], "600 K": [-819, -621, -424, -230], "900 K": [-884, -688, -490, -296]}, "conductivity_over_relaxation_time_1e18_per_ohm_m_s": {"300 K": [0.0079, 0.079, 0.79, 7.7], "600 K": [0.0062, 0.062, 0.62, 6.0], "900 K": [0.0051, 0.051, 0.51, 5.0]}, "fermi_level_above_the_conduction_band_bottom_eV": {"300 K": [-0.17, -0.11, -0.05, 0.02], "600 K": [-0.4, -0.29, -0.17, -0.04], "900 K": [-0.66, -0.48, -0.3, -0.11]}, "conductivity_mass_in_electron_masses": {"300 K": [3.6, 3.6, 3.6, 3.7], "600 K": [4.5, 4.5, 4.5, 4.7], "900 K": [5.5, 5.5, 5.5, 5.7]}, "seebeck_mass_in_electron_masses": {"300 K": [9.8, 9.8, 9.8, 9.7], "600 K": [8.6, 8.6, 8.5, 8.4], "900 K": [7.7, 7.7, 7.7, 7.6]}, "highest_power_factor_over_relaxation_time_1e10_W_per_m_K2_s": {"300 K": 31, "600 K": 43, "900 K": 46}, "doping_at_that_power_factor_per_cm3": {"300 K": 1e+21, "600 K": 1e+21, "900 K": 1e+21}, "seebeck_coefficient_at_that_power_factor_microvolt_per_K": {"300 K": -201, "600 K": -267, "900 K": -305}, "gap_of_these_bands_eV": 3.41}, "structure": {"cell": {"a": 8.124}, "sites": [["Ba", "8c", 0.25, 0.25, 0.25], ["Ti", "4a", 0, 0, 0], ["Sn", "4b", 0.5, 0.5, 0.5], ["O", "24e", 0.2441, 0, 0]], "relaxed_in": "r²SCAN", "starting_structure": "a calculated one from the Alexandria database"}, "ground_state": {"method": "r²SCAN", "program": "dft", "energy_above_hull_meV_per_atom": 0, "magnetic_order": "none"}, "notes_on_the_results": {"notes": ["The bands have a gap of 3.41 eV, against a gap of 3.41 eV without spin–orbit coupling.", "Within 0.3 eV of their bottom, the conduction bands have minima at X (3 valleys), at X (3 valleys, 0.04 eV higher), at Γ (one valley, shared by 2 bands, 0.07 eV higher) and at L (4 valleys, 0.21 eV higher). Valleys with a barrier of under 15 meV between them count as one.", "The highest power factor is sought among the dopings of 10¹⁷ to 10²¹ per cm³ that give the coefficient the carriers' own sign, and leave the Fermi level within 0.5 eV of the gap. At 300, 600 and 900 K it is still rising at one of those limits."]}, "run_times": {"this_property": ["r²SCAN+SOC single point with band energies, 2 runs (10 atoms, 4×4×4 k-mesh): 15 s (bands at 12 k-points) and 16 s (bands at 20 k-points) on 4 vCPUs (Intel Xeon).", "r²SCAN+SOC single point with band energies (10 atoms, 4×4×4 k-mesh, bands at 70 k-points): 21 s on 16 vCPUs (Intel Xeon).", "BoltzTraP2, band interpolation and Boltzmann transport (10 atoms, 13 bands, 74 irreducible k-points): 7 s on 4 vCPUs (AMD EPYC).", "BoltzTraP2, band interpolation and search for valleys (10 atoms, 13 bands, 74 irreducible k-points): 3 s on 4 vCPUs (AMD EPYC).", "Together these used 8.3 vCPU-minutes."]}}